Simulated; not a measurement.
{"formula": "CdSbSe2Cl", "space_group": "C2/m", "property": "electric field gradients and quadrupole couplings", "method": {"name": "r²SCAN+rVV10", "program": "dft", "known_error": "In our tests on 74 crystals, 83 quadrupole couplings of various elements lay typically 10% from the measured ones, and within 25% four times in five, though small ones can be far off."}, "notes": ["The gradients are for atoms at rest. Vzz is the tensor's principal value of largest size. A coupling is the size of eQVzz/h, for the isotope's tabulated quadrupole moment Q (Stone, IAEA, INDC(NDS)-0833, 2021). A site's number counts its element's sites in the structure's order.", "Spin–orbit coupling is left out, which can move the gradients at and beside Sb. In our tests it moved some heavy elements' by next to nothing, and Bi's in Bi₂Se₃ by over half.", "The remaining notes are on the crystal's structure and ground state.", "The gap in r²SCAN+rVV10 is typically 20 to 30% too narrow, by our tests."], "caution": "Some of these results are doubtful; see the notes after them.", "values": {"sites": {"Cd1": {"Vzz_1e21_V_per_m2": 2.12, "asymmetry": 0.99}, "Cd2": {"Vzz_1e21_V_per_m2": -5.77, "asymmetry": 0.03}, "Sb": {"Vzz_1e21_V_per_m2": -18.0, "asymmetry": 0.05, "isotope": "121Sb", "quadrupole_coupling_size_MHz": 236, "highest_NQR_line_MHz": 70.9}, "Se1": {"Vzz_1e21_V_per_m2": -15.6, "asymmetry": 0.16}, "Se2": {"Vzz_1e21_V_per_m2": 20.4, "asymmetry": 0.24}, "Cl": {"Vzz_1e21_V_per_m2": -7.59, "asymmetry": 0.58, "Vzz_axis": "at 88° to its shortest bond (to Cd)", "isotope": "35Cl", "quadrupole_coupling_size_MHz": 15.0, "highest_NQR_line_MHz": 7.91}}}, "structure": {"cell": {"a": 13.297, "b": 4.001, "c": 9.854, "beta": 92.56}, "sites": [["Cd", "2a", 0, 0, 0], ["Cd", "2c", 0, 0, 0.5], ["Sb", "4i", 0.2768, 0, 0.3055], ["Se", "4i", 0.0906, 0, 0.7517], ["Se", "4i", 0.3571, 0, 0.5542], ["Cl", "4i", 0.3795, 0, 0.917]], "relaxed_in": "r²SCAN+rVV10", "starting_structure": "a calculated one, made by putting other elements into a structure from the Materials Project or the Crystallography Open Database and relaxing it with the learned potential PET-OMat"}, "ground_state": {"method": "r²SCAN+rVV10", "program": "dft", "energy_above_hull_meV_per_atom": 12, "magnetic_order": "none"}, "notes_on_the_results": {"notes": ["By Löwdin's projections, Cl's p orbital along the axis of Vzz holds 1.96 electrons, and the two across it 1.86 each on average. These counts move charge from anions to cations, so they compare only between sites with like neighbours, and to about 0.03 electron. In our tests an imbalance of under 0.2 electron followed the gradient poorly.", "Where the asymmetry is near 1, Vzz's sign and axis say little."]}, "run_times": {"this_property": ["r²SCAN+rVV10 single point with electric field gradients (10 atoms, 162 k-points): 6 s on 16 vCPUs (AMD EPYC).", "r²SCAN+rVV10 single point (10 atoms, 162 k-points): 22 s on 16 vCPUs (Intel Xeon).", "Together these used 7.5 vCPU-minutes."]}}